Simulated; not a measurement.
{"step": "O–H → H on another O, sought towards the channel's middle, in a cell of charge +1", "site": "one of the stack's own O atoms", "place": "3.2 Å into the amorphous Al₂O₃ from interface 1, amorphous InGaZnO₄ under amorphous Al₂O₃", "stack": "amorphous Al₂O₃ on amorphous InGaZnO₄", "series": ["a proton's hop in amorphous Al₂O₃, towards the channel's middle, in a stack of amorphous Al₂O₃ on amorphous InGaZnO₄, by its depth at interface 1, amorphous InGaZnO₄ under amorphous Al₂O₃"], "model": "The clean cell has 270 atoms and is 11.0 × 11.0 Å in the plane. It repeats 14 Å of amorphous InGaZnO₄ and 11 Å of amorphous Al₂O₃, with no vacuum. The periodic stack has 14 Å of amorphous InGaZnO₄ and 11 Å of amorphous Al₂O₃, with two abrupt interfaces and no hydrogen. Both glasses were melted and quenched together, with walls to keep their cations from mixing, on the learned potential NEP89, and then annealed on the learned potential PET-MAD, while a restraint kept the layers from polarising along the normal. This one was chosen from 8 that r²SCAN relaxed, by their energies, gaps, built-in fields and odd coordinations. r²SCAN aged it by keeping whichever of 630 local disturbances lowered it, and relaxed its atoms and its period at a fixed area. The disorder of so small a cell leaves a built-in field of about 0.4 V/nm in the amorphous InGaZnO₄, in r²SCAN. It is one model of many possible local structures.", "method": "Plane-wave PAW DFT in our DFT code, with waves that fade out about a cutoff of 510 eV and end at 561, the one k-point (¼, ¼, ¼) and 0.01 eV of Gaussian smearing. A model of springs sketched routes for this step, with its possible partners and the sides from which they meet. A learned potential followed those, and proposed 3 routes. The meta-GGA r²SCAN took a single point at each one's top, and relaxed the ends of each, with all atoms free in a fixed lattice. It ran a climbing-image nudged elastic band of five inner images on 2 of them, and the one with about the lowest top is given, with a preference for the named bonds and for low ends. The screened hybrid HSE06 then relaxed that route's ends and band again. The values in the double range-separated hybrid HISS are single points on HSE06's structures. A charge's periodic images are removed by this study's own solution of Komsa and Pasquarello's model for layered dielectrics. A band edge is the bulk's in the same functional, lined up by the potential in its layer. Every functional's start, top and end were solved with a search for lower electronic states. This is one step at one site of one model, and another mechanism can be lower. The energies have no vibrations, tunnelling or temperature.", "known_errors": "Against 10 measured activation energies of H₂'s reaction with dangling bonds and of the H's loss, with zero-point terms, HSE06 was 0.35 eV off on average (16% of their size). That missed our marks, but beat predicting no change between like cases. The others' mean misses were: HISS 0.36 eV (17%), r²SCAN 0.39 eV (18%). At the Si and Ge of a channel, its barriers counted from H₂ in the gas were on average 0.33 eV too low (21%), and its energies to free an H atom 0.48 eV too high (18%). Some of the measured barriers count from H₂ dissolved in the oxide, which could move that first error by 0.1 eV (6%) either way. Those are all in Si, SiGe, SiC or SiO₂, and no other material's, passivant's or step's energy was checked. In 162 cases drawn at random, a wider search from another seed found a top over 0.1 eV lower in r²SCAN for 11, by up to 1.05 eV (65% of its barrier). In 124 cases, VASP's r²SCAN barrier on the same structures differed by 0.01 eV on average (0.9%).", "notes": ["In r²SCAN another route's end, with the products placed otherwise, lies 0.32 eV under this one's, so the barrier from there is that much higher.", "The two paths differ in whether O98–Al192 changes, so some of the functionals' spread may come from that."], "conventions": "The reaction energy is the end's less the start's. Each is this route's own local minimum, with the reactants or the products side by side, and their lowest form can lie well under it. Atoms keep their numbers in the clean stack, but for added ones and the site's own H, which follow those, and z runs across the layers. Each near atom is given in one periodic image, so a bond may cross the cell's edge. An IAO charge is an atom's charge in our DFT code's intrinsic atomic orbitals. This thin cell's gap is wider than the bulk's, so it can hold a carrier on atoms that it would leave in a thick layer.", "bonds_in_HSE06": {"broken": ["Ga12–O268", "Zn47–O226", "O82–Al176", "O98–H271"], "formed": ["Zn47–O268", "O82–Al149", "O98–Al182", "Al192–O260", "O226–H271"]}, "barrier_eV": {"HSE06": 0.81, "HISS": 0.81, "r²SCAN": 0.83}, "reverse_barrier_eV": {"HSE06": 0.73, "HISS": 0.74, "r²SCAN": 0.72}, "reaction_energy_eV": {"HSE06": 0.08, "HISS": 0.06, "r²SCAN": 0.11}, "agreement_of_the_functionals": {"spread_of_the_barrier": "0.02 eV, or 2% of HSE06's barrier", "all_give_the_reaction_energy_one_sign": true}, "paths": {"HSE06": {"distance_along_it_angstrom": [0.0, 0.65, 1.34, 1.97, 2.65, 3.29, 4.03], "uncorrected_energy_eV": [0.0, 0.08, 0.3, 0.89, 0.33, 0.15, 0.1], "lengths_angstrom": {"Ga12–O268": [2.1, 2.48, 2.78, 2.89, 2.91, 2.89, 2.9], "Zn47–O226": [2.11, 2.33, 2.77, 3.09, 3.03, 2.96, 2.9], "Zn47–O268": [2.44, 2.11, 2.02, 2.0, 2.01, 2.03, 2.03], "O82–Al149": [2.58, 2.66, 2.7, 2.7, 2.68, 2.62, 2.27], "O82–Al176": [2.13, 2.09, 2.07, 2.1, 2.15, 2.24, 2.57], "O98–Al182": [2.81, 2.79, 2.74, 2.73, 2.4, 2.21, 2.2], "O98–H271": [0.97, 0.97, 0.98, 1.26, 2.03, 2.38, 2.54], "Al192–O260": [2.51, 2.64, 2.76, 2.81, 2.7, 2.36, 2.11], "O226–H271": [2.8, 2.56, 2.02, 1.25, 0.98, 0.97, 0.97]}}, "r²SCAN": {"distance_along_it_angstrom": [0.0, 0.6, 1.38, 2.0, 2.64, 3.3, 4.05], "uncorrected_energy_eV": [0.0, 0.08, 0.33, 0.9, 0.39, 0.19, 0.12], "lengths_angstrom": {"Ga12–O268": [2.08, 2.43, 2.79, 2.9, 2.92, 2.9, 2.91], "Zn47–O226": [2.12, 2.3, 2.79, 3.09, 3.05, 2.97, 2.91], "Zn47–O268": [2.5, 2.16, 2.03, 2.01, 2.02, 2.03, 2.04], "O82–Al149": [2.55, 2.64, 2.68, 2.68, 2.65, 2.55, 2.2], "O82–Al176": [2.17, 2.12, 2.09, 2.12, 2.18, 2.32, 2.65], "O98–Al182": [2.82, 2.8, 2.76, 2.74, 2.46, 2.28, 2.23], "O98–Al192": [2.4, 2.44, 2.52, 2.49, 2.46, 2.22, 2.1], "O98–H271": [0.98, 0.98, 0.98, 1.28, 2.0, 2.35, 2.54], "Al192–O260": [2.47, 2.61, 2.76, 2.8, 2.69, 2.34, 2.1], "O226–H271": [2.85, 2.61, 2.01, 1.26, 0.98, 0.98, 0.97]}}}, "hydrogen's_vibrations_in_r²SCAN": {"moving_atoms_with_all_others_held": ["H271"], "harmonic_modes_per_cm": {"start": [794, 956, 3472], "top": ["1161i", 1366, 1590], "end": [626, 1114, 3535]}, "zero_point_energy_to_add_eV": {"barrier": {"H": -0.141, "D": -0.099}, "reverse_barrier": {"H": -0.144, "D": -0.102}, "reaction_energy": {"H": 0.003, "D": 0.002}}}, "rates": {"about": "Estimates as (kT/h) exp(−barrier/kT), with any zero-point term above, and with no entropy or tunnelling. They are for atoms that already lie as at that end, so the supply of a reactant isn't in them. A barrier under 0.15 eV has none, nor has a path with no top between its ends, or an end that is held or that lies over a dip. The isotope ratio is from the harmonic partition functions of the modes above. An error of 0.1 eV is a factor of 18 at 125 °C, and of 6 at 400 °C.", "forward at 125 °C": {"log10_per_second": {"HSE06": 4.5, "HISS": 4.5, "r²SCAN": 4.2}, "spread_in_decades": 0.3, "rate_over_that_with_D_for_every_moving_H": 3.7}, "forward at 400 °C": {"log10_per_second": {"HSE06": 8.1, "HISS": 8.1, "r²SCAN": 8.0}, "spread_in_decades": 0.1, "rate_over_that_with_D_for_every_moving_H": 2.4}, "reverse at 125 °C": {"log10_per_second": {"HSE06": 5.5, "HISS": 5.4, "r²SCAN": 5.6}, "spread_in_decades": 0.2, "rate_over_that_with_D_for_every_moving_H": 3.8}, "reverse at 400 °C": {"log10_per_second": {"HSE06": 8.8, "HISS": 8.7, "r²SCAN": 8.8}, "spread_in_decades": 0.1, "rate_over_that_with_D_for_every_moving_H": 2.4}}, "electrons_in_HSE06": {"gap of amorphous InGaZnO₄, eV": 2.62, "start": {"iao_charges": {"H271": 0.4, "O98": -0.74, "O226": -0.93}}, "top": {"iao_charges": {"H271": 0.38, "O98": -0.84, "O226": -0.82}}, "end": {"iao_charges": {"H271": 0.41, "O98": -0.89, "O226": -0.73}}}, "ends_in_HSE06": {"start": [{"atom": "H271", "bonds_angstrom": {"O98": 0.973}}, {"atom": "O98", "bonds_angstrom": {"H271": 0.973, "Al157": 1.961, "Al174": 2.01, "Al154": 2.28}, "bond_angles_degrees": [89.6, 91.2, 100.1, 100.3, 108.0, 151.2]}, {"atom": "O226", "bonds_angstrom": {"Al192": 1.736, "Al180": 1.875, "Al153": 1.941, "Zn47": 2.109}, "bond_angles_degrees": [87.4, 97.5, 106.1, 110.2, 119.0, 133.6]}], "end": [{"atom": "H271", "bonds_angstrom": {"O226": 0.969}}, {"atom": "O98", "bonds_angstrom": {"Al157": 1.903, "Al174": 1.924, "Al192": 2.092, "Al154": 2.124, "Al182": 2.199}}, {"atom": "O226", "bonds_angstrom": {"H271": 0.969, "Al192": 1.807, "Al180": 1.91, "Al153": 2.056}, "bond_angles_degrees": [89.2, 95.0, 95.5, 108.7, 110.5, 150.8]}]}, "near_atoms_in_HSE06_angstrom": {"start": {"H271": [0.22, 0.2, 0.77], "O226": [-1.09, -0.41, -1.63], "O98": [1.16, 0.25, 0.52], "Al192": [0.57, -0.91, -1.48], "O230": [-1.22, 1.57, 0.37], "O215": [0.51, -2.12, -0.16], "Al157": [1.25, 2.1, -0.1], "O260": [0.5, 1.58, -1.79], "Al180": [-1.49, 1.42, -1.65], "Al154": [2.05, -1.85, 0.7], "Al153": [-2.74, -1.02, -0.82], "Al174": [1.99, 0.74, 2.28], "O202": [-2.62, -0.85, 0.95], "Al163": [-2.49, 0.82, 1.4], "O62": [2.25, -0.54, -1.91], "O270": [1.5, 2.4, 1.71], "O254": [-3.19, 0.7, -1.19], "O217": [0.7, 0.29, 3.39], "O240": [-2.16, -2.68, -1.05], "O79": [2.22, -1.36, 2.39], "Al182": [3.52, 0.33, -1.01], "O115": [2.96, 1.99, -0.56], "O216": [0.6, -2.12, -2.89], "O268": [-1.91, 1.24, -3.46], "O210": [3.61, -0.94, 0.25], "Zn47": [-1.0, -1.02, -3.64], "Al176": [-4.11, -1.75, 1.54], "O82": [-4.52, -1.81, -0.55], "Ga12": [-2.93, 3.07, -3.61], "Al149": [-5.16, -2.06, -3.04]}, "top, those over 0.1 Å from the start": {"H271": [0.0, 0.0, 0.0], "O226": [-0.81, -0.29, -0.91], "Al192": [0.59, -1.12, -1.55], "O230": [-1.31, 1.68, 0.4], "O215": [0.62, -2.31, -0.24], "O260": [0.55, 1.67, -1.78], "Al180": [-1.39, 1.39, -1.59], "Al153": [-2.67, -1.02, -0.65], "Al174": [1.9, 0.68, 2.18], "O202": [-2.66, -0.79, 1.08], "Al163": [-2.47, 0.88, 1.49], "O62": [2.25, -0.64, -1.97], "O254": [-3.1, 0.57, -1.32], "O216": [0.32, -2.15, -2.95], "O268": [-1.46, 0.8, -3.34], "Zn47": [-0.96, -1.06, -3.9], "Ga12": [-3.04, 3.21, -3.6]}, "end, those over 0.1 Å from the start": {"H271": [-0.9, -0.35, -0.07], "O226": [-1.01, -0.36, -1.03], "O98": [1.54, 0.24, 0.34], "Al192": [0.74, -0.64, -1.39], "O230": [-1.33, 1.61, 0.38], "O215": [0.6, -2.08, -0.2], "O260": [0.57, 1.44, -1.77], "Al153": [-2.92, -1.06, -0.78], "Al174": [1.96, 0.68, 2.16], "O202": [-2.74, -0.82, 0.96], "O62": [2.43, -0.52, -1.96], "O254": [-3.22, 0.6, -1.35], "Al182": [3.41, 0.43, -0.79], "O115": [2.97, 2.2, -0.58], "O216": [0.56, -1.98, -2.84], "O268": [-1.49, 0.79, -3.33], "O210": [3.76, -0.97, 0.26], "Zn47": [-0.86, -1.08, -3.84], "Al176": [-4.1, -1.78, 1.74], "O82": [-4.59, -1.82, -0.78], "Ga12": [-3.1, 3.18, -3.63]}}, "other_routes_in_r²SCAN": ["Its top lies 0.36 eV over the given one's."], "run_times": ["r²SCAN relaxation in our DFT code (270 atoms): 71 s on 16 vCPUs (AMD EPYC).", "r²SCAN single point with a search for lower states in our DFT code, 4 runs (270 to 271 atoms): 127 to 165 s each on 16 vCPUs (AMD EPYC).", "sketches of the reaction's routes from a model of springs: 7 s on 2 vCPUs (AMD EPYC).", "searches for saddles and their ends with a learned potential, and not DFT (271 atoms): 47 s on one shared H100.", "r²SCAN single point in our DFT code, 3 runs (271 atoms): 38 to 43 s each on 16 vCPUs (AMD EPYC).", "r²SCAN relaxation of a reaction's end in our DFT code, 6 runs (271 atoms): 87 to 118 s each on 16 vCPUs (AMD EPYC).", "r²SCAN elastic band in our DFT code, 2 runs (271 atoms): 660 to 686 s each on 16 vCPUs (AMD EPYC).", "HSE06 relaxation in our DFT code (270 atoms): 19 s on one H200.", "HSE06 single point with a search for lower states in our DFT code, 4 runs (270 to 271 atoms): 35 to 39 s each on one H200.", "HSE06 relaxation of a reaction's end in our DFT code, 2 runs (271 atoms): 14 to 15 s each on one H200.", "HSE06 elastic band in our DFT code (271 atoms): 90 s on one H200.", "HISS single point with a search for lower states in our DFT code, 2 runs (271 atoms): 54 to 56 s each on one H200.", "HISS single point with a search for lower states in our DFT code, 2 runs (270 to 271 atoms): 63 s each on one H100.", "r²SCAN displacements of hydrogen in our DFT code, 3 runs (271 atoms): 134 to 160 s each on 16 vCPUs (AMD EPYC)."]}